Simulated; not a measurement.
{"formula": "Ba2Pt4Sn3Ge", "space_group": "P-4m2", "property": "optical response and colour of a metal", "method": {"name": "r²SCAN", "program": "dft", "known_error": "In our tests on 21 metals, its reflectance near 633 nm missed the measured one by 4 percentage points in the median, but by 19 to 28 in copper, TiN and AuAl₂, and in an earlier test by 38 in VN."}, "notes": ["The spectrum is that of independent particles, without local fields or spin–orbit coupling. The free electrons' damping isn't calculated, but taken as 0.1 eV. The transitions between bands are smeared by 0.1 eV, and their lifetimes, which would smooth peaks and dips, are left out.", "A reflectance is a flat surface's at normal incidence, and the colour is that of its mirror reflection in daylight. They and ε are means over polarisations. The film is free-standing and has that mean ε, and the sunlight is AM1.5G. The sphere is far smaller than the wavelength, and a value for a range is a mean over photon energy.", "The lowest plasmon is taken as the first energy at which ε₁ rises through zero with an ε₂ under 2, or under 5 if that zero is sharp. The strongest peak of energy loss can lie far higher. Over 8 eV ε₁ often grazes zero, so the plasmon can be many eV wide, and another zero could have counted. Its energy hasn't been tested against measurement."], "values": {"unscreened_plasma_energy_of_free_electrons_eV": 4.21, "least_unscreened_plasma_energy_over_polarisations_eV": 2.36, "polarisation_of_plasmon_and_onset": "across c", "lowest_plasmon_eV": 11.76, "interband_onset_eV": null, "reflectance_percent": {"450 nm": 43, "550 nm": 59, "633 nm": 66, "650 nm": 67}, "permittivity_at_633_nm": {"ε1": -10, "ε2": 14}, "interband_ε2": {"0.5 eV": 51, "0.75 eV": 53, "1 eV": 40, "1.25 eV": 24, "1.5 eV": 21, "2 eV": 13, "3 eV": 6.0, "5 eV": 7.3}, "plasmonic_quality_−ε1/ε2_at_633_nm": 0.76, "colour_CIELAB": {"L*": 82, "a*": 1, "b*": 16, "C*": 16}, "sunlight_absorbed_by_an_opaque_piece_percent": 38, "daylight_through_a_10_nm_film_percent": 39, "width_of_hyperbolic_range_eV": 0.0, "absorption_of_a_small_sphere_in_water_um2_per_um3": {"400 to 700 nm": 29, "700 to 1350 nm": 5.2}, "mean_interband_ε2_from_800_to_2500_nm": 38}, "structure": {"cell": {"a": 4.718, "c": 10.574}, "sites": [["Ba", "2g", 0, 0.5, 0.2534], ["Pt", "1a", 0, 0, 0], ["Pt", "1b", 0.5, 0.5, 0], ["Pt", "2g", 0, 0.5, 0.6164], ["Sn", "1c", 0.5, 0.5, 0.5], ["Sn", "2g", 0, 0.5, 0.8765], ["Ge", "1d", 0, 0, 0.5]], "relaxed_in": "r²SCAN", "starting_structure": "a calculated one from the Alexandria database"}, "ground_state": {"method": "r²SCAN", "program": "dft", "energy_above_hull_meV_per_atom": 42, "magnetic_order": "none"}, "notes_on_the_results": {"notes": ["The free electrons' plasma energy is 4.21 eV (4.9 across c and 2.4 along c). The plasmon is given for light polarised across c, where the crystal conducts best. That polarisation's ε₁ first rises through zero at 3.60 eV, but with an ε₂ of 6.2 that is too damped to count as a plasmon. The lowest zero that is sharp, or has little loss, is the plasmon at 11.76 eV.", "Up to 8 eV, the mean ε₂ of the transitions between bands has a local peak of 8.3 at 5.3 eV. For light polarised across c, the ε₂ of the transitions between bands is already over 1 at 0.3 eV, the lowest energy that is looked at, so no onset is given. A clear window, in which it stays under 1 just above the plasmon, is looked for only where the plasmon lies under 5 eV.", "At 633 nm, depending on the polarisation, it reflects 64% across c and 71% along c, a contrast of 8 points by the unrounded values.", "The absorption of a small sphere of it in water has no strong, clear peak between 0.5 and 5 eV. The sphere's plasmon needs ε₁ near −3.5 and a small ε₂.", "From 2.80 eV to 3.60 eV, ε₁ is negative for one polarisation and positive for another, and that is the widest of several such stretches. But to count as hyperbolic it has to be larger in size than ε₂ in both, and no such range is 0.05 eV wide. Within that stretch it comes nearest at 2.93 eV, where ε is −2.0 + 6.8i across c and 1.3 + 4.5i along c."]}, "run_times": {"this_property": ["r²SCAN single point with independent-particle optics (10 atoms, 256 k-points, 128-point k-mesh for the optics, 174 bands, k·p interpolation between the k-points): 2.5 min on 4 vCPUs (AMD EPYC)."]}}